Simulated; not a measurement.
{"formula": "TlCu2SnBr8", "space_group": "P-1", "property": "band gap", "method": {"name": "HSE06, without phonons or spin–orbit coupling, but for the values that name the coupling", "program": "dft", "known_error": "We have no test on such magnets, and in our tests on 44 magnetic insulators of 3d metals HSE06 missed the measured gap by 0.7 eV on average."}, "notes": ["Whether the gap is direct is judged in the zone of the magnetic cell, which is twice as large as the crystal's primitive cell and folds its bands.", "That is with the moments along c, and is only an estimate, since a magnet's band edges may be other states in the two methods.", "The remaining notes are on the crystal's structure and ground state.", "r²SCAN binds monovalent Cu in halides too weakly against divalent Cu and the metal, by 0.3 to 0.5 eV for each Cu atom in our tests against measurement. So it makes the real CuCl, CuBr and CuI unstable, and halides with less Cu too stable.", "r²SCAN+rVV10 can choose the wrong magnetic order, or give one to a crystal that really has none."], "caution": "The crystal's structure or ground state is in some doubt; see the notes after the results.", "structure": {"cell": {"a": 6.44, "b": 6.902, "c": 9.165, "alpha": 113.62, "beta": 96.96, "gamma": 94.66}, "sites": [["Tl", "1a", 0, 0, 0], ["Cu", "2i", 0.3431, 0.3785, 0.8378], ["Sn", "1b", 0, 0, 0.5], ["Br", "2i", 0.0564, 0.7011, 0.213], ["Br", "2i", 0.1648, 0.786, 0.6459], ["Br", "2i", 0.3679, 0.238, 0.5531], ["Br", "2i", 0.5216, 0.7357, 0.9621]], "relaxed_in": "r²SCAN+rVV10", "starting_structure": "a calculated one from the Alexandria database"}, "values": {"band_gap_eV": 0.92, "gap_type": "indirect, but nearly direct", "least_direct_gap_eV": 0.93, "band_gap_with_spin_orbit_eV": 0.92, "sizes_of_the_largest_moments_within_atomic_spheres_μB": {"Cu": 0.3}}, "ground_state": {"method": "r²SCAN+rVV10", "program": "dft", "energy_above_hull_meV_per_atom": 54, "band_gap_eV": 0.37, "band_gap_with_spin_orbit_eV": 0.37, "magnetic_order": "antiferromagnetic"}, "notes_on_the_results": {"notes": ["Spin–orbit coupling doesn't change the gap in r²SCAN+rVV10 on this structure, and so is taken not to change HSE06's.", "The coupling changes the ground state's gap by at most a third, and on average narrows its direct gaps by under a third of the least one, so the bands are taken not to be inverted by it.", "The remaining notes are on the crystal's structure and ground state.", "The crystal's relaxation moved far from the starting structure."]}, "run_times": {"this_property": ["HSE06 single point with band energies (24 atoms, 12 k-points, bands at 4 k-points, spin-polarised): 57 s on 32 vCPUs (Intel Xeon).", "PBEsol+U single point (24 atoms, 4 k-points, spin-polarised): 15 s on 4 vCPUs (Intel Xeon).", "HSE06 single point (24 atoms, 12 k-points, spin-polarised): 65 s on 32 vCPUs (Intel Xeon).", "Together these used 66 vCPU-minutes."]}}